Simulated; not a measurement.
{"subject": "Diffusion of one Au adatom at an A step (with a square microfacet) of Ru(0001)", "series": ["Adatoms at an A step (with a square microfacet) of Ru(0001), in which the adatom changes", "Au adatoms at an A step (with a square microfacet) of metals' close-packed faces, in which the substrate's metal changes"], "substrate": "The cell has Ru₁₀₈ and one adatom, in 8.07 × 19.12 Å at 90°, and is 24.5 Å high. It was cut from the hcp crystal (a = 2.691 Å in PBEsol, and r²SCAN+rVV10's c/a of 1.577), with close-packed rows along x, and its lowest 54 atoms are held. The slab is the vicinal (1 0 -1 8) face, whose straight steps have no kinks and lie only four or five rows apart. The clean slab was relaxed in each semilocal method, also from one random shake, which found nothing lower by over 0.02 eV. No other reconstruction was tried, whatever the real face does.", "method": {"PBEsol": "Plane-wave PAW in the DFT code, with a cutoff of 420 eV (the middle of a smooth one), 4 × 2 k-points shifted off Γ, Gaussian smearing of 0.15 eV extrapolated to zero, and a dipole correction. Sites and saddles were run without spin, unless a test of each found a lower magnetic state. Each site and saddle is converged to 0.03 eV/Å on DFT's own forces, and each saddle's DFT curvature along its path is negative or nearly zero, unless a doubt says otherwise. Forces had an SCF tolerance of 1e-6 eV an atom, which is looser than the default. Each energy had the default, and the program's search for lower electronic states. In a magnetic slab that search keeps the order of the slab's moments.", "r²SCAN+rVV10": "Converged in the same way at its own lattice constant (+0.2%), with a cutoff of 450 eV. Its points began at PBEsol's, and it had no search of its own for other sites or paths.", "RPBE": "Converged in the same way at its own lattice constant (+1.6%), with a cutoff of 420 eV. Its points began at PBEsol's, and it had no search of its own for other sites or paths.", "search": "The learned potential PET-MAD-S v1.6.0 and then PET-OMAD-S v1.0.0, corrected to this case's 45 PBEsol points, proposed the structures. From 18 unlike places it found 8 sites and traced 4 paths between sites, and 5 exchanges with one surface atom, of which DFT followed the lowest if it came within about 0.6 eV of the hops. Every energy here is DFT's, but which sites a saddle joins, and the stability of each point in other directions, rest on that corrected potential. An exchange that DFT didn't follow can still end far below the adatom's lowest site.", "left_out": "The energies have no zero-point or thermal part, and no spin–orbit coupling. The cell is neutral, and the surface has no defects but those named."}, "known_errors": ["Against 5 measured barriers along steps, r²SCAN+rVV10's median error is 35% (0.27 eV), and against 10 measured Ehrlich–Schwoebel barriers it is 0.15 eV (120% of their mean size), with 0.68 eV the worst. PBEsol's are 39% and 136%, and RPBE's 30% and 98%. Always guessing the median measured value would err by 18% and 0.05 eV (44%), so both miss our marks. It was noticed afterwards that one measured descent probably counts from a trap at the step's brink. Counted so, r²SCAN+rVV10's median error falls to 0.10 eV (85%), which still misses. Real steps have kinks, at which descent can be easier. On flat faces, mostly of metals, r²SCAN+rVV10's barriers have a median error of 26% against 87 measurements, which misses our mark of 20%.", "Against 26 measured adsorption energies of metal atoms, nearly all on metals, r²SCAN+rVV10's median error is 26% (0.53 eV; always guessing the measured median gives 15%), and it binds too strongly in 21. That misses our mark of 10%.", "A harder search from other starts, begun on another potential, was made for 7 random cases of this sort (1 slower one had not ended, and may do worse). It changed none of 27 barriers by over 0.03 eV, and 1 more had a value in only one of the searches. Rearranged structures are only met by chance, and it met one over 0.1 eV below the usual search's lowest in none of those cases.", "In 4 random cases at steps, one more layer with a finer k-mesh and more vacuum changed barriers by a mean of 0.02 eV (4% of their mean size) and at most 0.05 eV, and adsorption energies by a mean of 0.01 eV (1% or less of their mean size) and at most 0.01 eV. It changed one case's Ehrlich–Schwoebel barriers by more, from +0.09 to -0.06 eV by a hop, and from -0.07 to -0.16 by exchange. Wider terraces weren't tried. "], "meanings": "An adsorption energy is from the clean slab and the free atom, and is negative where the atom binds. The terrace's hop runs along the step, between the first and second rows behind the edge's own. A barrier for descending counts from the lowest site at the brink, or from the terrace's if the brink has none. An Ehrlich–Schwoebel barrier is the descent's saddle less that of the terrace's hop. In an exchange the adatom takes the place of an atom of the edge, and pushes it out to the step's foot. Exchange on the terrace and along the foot isn't covered, though on some (100) faces it is the terrace's easier move.", "doubts": ["Some of these results are doubtful; see the notes after them."], "energies_eV": {"barrier for hopping on the terrace": {"PBEsol": 0.114, "r²SCAN+rVV10": 0.108, "RPBE": 0.096}, "barrier for hopping along the step's foot": {"PBEsol": 0.458, "r²SCAN+rVV10": 0.421, "RPBE": 0.336}, "barrier for descending by a hop": {"PBEsol": 0.311, "r²SCAN+rVV10": 0.305, "RPBE": 0.176}, "Ehrlich–Schwoebel barrier, by a hop": {"PBEsol": 0.132, "r²SCAN+rVV10": 0.167, "RPBE": 0.008}, "energy at the step's foot, from the terrace": {"PBEsol": -0.874, "r²SCAN+rVV10": -0.836, "RPBE": -0.597}, "adsorption energy at the step's foot": {"PBEsol": -4.438, "r²SCAN+rVV10": -4.494, "RPBE": -3.258}}, "agreement_between_methods": ["The barrier for hopping along the step's foot spans 0.122 eV among these 3 methods, or 30% of their mean size.", "The adsorption energy at the step's foot spans 1.236 eV among these 3 methods, or 30% of their mean size.", "They agree on the sign of each energy that more than one of them gives."], "rates_per_second": {"about": "At 25, 100, 250 and 400 °C, for crossing one copy of that saddle from the site that its barrier counts from, by transition-state theory with no tunnelling or recrossing. Every method takes PBEsol's prefactors, which treat the adatom alone, on a held slab, as a quantum harmonic oscillator. The prefactors haven't been checked against measurements, and an error of 0.1 eV in a barrier changes a rate 49-fold at 25 °C and 5.6-fold at 400 °C.", "hopping on the terrace": {"prefactor": "9.8e11, 9.8e11, 9.8e11, 9.8e11 (from vibrations of 1.3, 1.4 and 3.6 THz at the site, and 1.9 and 3.7 THz across the saddle)", "note": "The barrier is under 3 kT from 100 °C in RPBE, and from 250 °C in PBEsol and r²SCAN+rVV10. The motion is then no longer by separate hops, and the rate is only a scale.", "PBEsol": "1.2e10, 2.8e10, 7.9e10, 1.4e11", "r²SCAN+rVV10": "1.5e10, 3.4e10, 9.0e10, 1.5e11", "RPBE": "2.3e10, 5.0e10, 1.2e11, 1.9e11", "fastest_over_slowest": "2, 1.8, 1.5, 1.4"}, "hopping along the step's foot": {"prefactor": "2.8e12, 2.8e12, 2.8e12, 2.8e12 (from vibrations of 2.0, 2.6 and 3.4 THz at the site, and 1.7 and 3.7 THz across the saddle)", "PBEsol": "5.0e4, 1.8e6, 1.1e8, 1.0e9", "r²SCAN+rVV10": "2.1e5, 5.7e6, 2.4e8, 1.9e9", "RPBE": "5.8e6, 8.0e7, 1.6e9, 8.4e9", "fastest_over_slowest": "1.2e2, 44, 15, 8.2"}, "descending by a hop": {"prefactor": "1.2e12, 1.2e12, 1.2e12, 1.2e12 (from vibrations of 1.4, 1.5 and 3.7 THz at the site, and 1.7 and 3.6 THz across the saddle)", "PBEsol": "6.7e6, 7.7e7, 1.2e9, 5.7e9", "r²SCAN+rVV10": "8.5e6, 9.3e7, 1.4e9, 6.3e9", "RPBE": "1.3e9, 5.1e9, 2.5e10, 5.9e10", "fastest_over_slowest": "1.9e2, 67, 20, 10"}}, "sites_and_saddles_in_PBEsol": {"terrace site": {"nearest_neighbours_A": "3 Ru at 2.68", "distance_beyond_the_edge's_row_A": -3.74, "height_over_the_edge's_row_A": 2.2, "most_displaced_atom_of_the_slab": "Ru, by 0.03 Å", "adatom's_Bader_charge_e": -0.26, "adatom's_Hirshfeld_moment_muB": 0.0, "change_in_the_work_function_eV": -0.12, "atoms_around_the_adatom_A": "Au 0.00 0.00 0.00; Ru 1.36 -0.33 -2.28; Ru -1.36 -0.32 -2.28; Ru 0.00 2.01 -1.77; Ru 2.69 1.99 -1.78; Ru -2.69 1.99 -1.78; Ru 0.00 -2.58 -2.79"}, "saddle on the terrace": {"energy_over_the_terrace_site_eV": 0.114, "nearest_neighbours_A": "1 Ru at 2.59, 1 Ru at 2.60", "distance_beyond_the_edge's_row_A": -3.36, "height_over_the_edge's_row_A": 2.21, "most_displaced_atom_of_the_slab": "Ru, by 0.05 Å", "adatom's_Bader_charge_e": -0.26, "adatom's_Hirshfeld_moment_muB": 0.0, "change_in_the_work_function_eV": -0.12, "adatom's_rough_share_of_the_motion_along_the_path": 0.99, "atoms_around_the_adatom_A": "Au 0.00 0.00 0.00; Ru -0.68 -0.71 -2.40; Ru 0.71 1.66 -1.88; Ru -1.99 1.61 -1.86; Ru 2.02 -0.69 -2.36; Ru -0.67 3.80 -1.41; Ru -3.36 -0.69 -2.38; Ru 0.68 -2.95 -2.89; Ru 3.39 1.62 -1.88"}, "site at the brink": {"energy_over_the_terrace_site_eV": -0.065, "nearest_neighbours_A": "1 Ru at 2.66, 2 Ru at 2.67", "distance_beyond_the_edge's_row_A": -0.69, "height_over_the_edge's_row_A": 2.18, "most_displaced_atom_of_the_slab": "Ru, by 0.04 Å", "adatom's_Bader_charge_e": -0.28, "adatom's_Hirshfeld_moment_muB": 0.0, "change_in_the_work_function_eV": -0.08, "atoms_around_the_adatom_A": "Au 0.00 0.00 0.00; Ru 0.00 -1.02 -2.45; Ru 1.35 1.19 -1.97; Ru -1.35 1.19 -1.97; Ru 2.70 -0.99 -2.44; Ru -2.70 -0.99 -2.44"}, "saddle of the descent by a hop": {"energy_over_the_terrace_site_eV": 0.245, "nearest_neighbours_A": "2 Ru at 2.59", "distance_beyond_the_edge's_row_A": 0.98, "height_over_the_edge's_row_A": 2.02, "most_displaced_atom_of_the_slab": "Ru, by 0.04 Å", "adatom's_Bader_charge_e": -0.28, "adatom's_Hirshfeld_moment_muB": 0.0, "change_in_the_work_function_eV": 0.0, "adatom's_rough_share_of_the_motion_along_the_path": 0.99, "atoms_around_the_adatom_A": "Au 0.00 0.00 0.00; Ru -1.35 -0.53 -2.15; Ru 1.35 -0.53 -2.15; Ru 0.00 -2.67 -2.65; Ru -1.35 1.59 -3.77; Ru 1.35 1.59 -3.77; Ru 0.00 -0.70 -4.29"}, "site at the step's foot": {"energy_over_the_terrace_site_eV": -0.874, "nearest_neighbours_A": "2 Ru at 2.69, 2 Ru at 2.74, 1 Ru at 2.79", "distance_beyond_the_edge's_row_A": 2.36, "height_over_the_edge's_row_A": 0.18, "most_displaced_atom_of_the_slab": "Ru, by 0.04 Å", "adatom's_Bader_charge_e": -0.34, "adatom's_Hirshfeld_moment_muB": 0.0, "change_in_the_work_function_eV": 0.02, "atoms_around_the_adatom_A": "Au 0.00 0.00 0.00; Ru 1.37 -0.15 -2.31; Ru -1.37 -0.15 -2.31; Ru -1.34 -2.29 -0.68; Ru 1.34 -2.29 -0.68; Ru 0.00 2.10 -1.83; Ru 0.00 -2.46 -2.81; Ru -2.70 2.09 -1.84; Ru 2.70 2.09 -1.84"}, "saddle along the step's foot": {"energy_over_the_terrace_site_eV": -0.417, "nearest_neighbours_A": "1 Ru at 2.56, 1 Ru at 2.76, 2 Ru at 2.88", "distance_beyond_the_edge's_row_A": 2.78, "height_over_the_edge's_row_A": 0.2, "most_displaced_atom_of_the_slab": "Ru, by 0.10 Å", "adatom's_Bader_charge_e": -0.29, "adatom's_Hirshfeld_moment_muB": 0.0, "change_in_the_work_function_eV": -0.02, "adatom's_rough_share_of_the_motion_along_the_path": 0.99, "atoms_around_the_adatom_A": "Au 0.00 0.00 0.00; Ru 0.00 -0.57 -2.49; Ru 0.00 -2.65 -0.79; Ru -1.34 1.67 -1.93; Ru 1.34 1.67 -1.93; Ru -2.69 -0.55 -2.41; Ru 2.69 -0.55 -2.41; Ru -2.69 -2.64 -0.80; Ru 2.69 -2.64 -0.80"}}, "clean_surface": {"work_function_eV": {"PBEsol": 4.84, "r²SCAN+rVV10": 4.81, "RPBE": 4.54}, "largest_Hirshfeld_moment_of_an_atom_muB": {"PBEsol": 0.0, "r²SCAN+rVV10": 1.0, "RPBE": 0.0}}, "free_atom": {"moment_muB": {"PBEsol": 1.0, "r²SCAN+rVV10": 1.0, "RPBE": 1.0}}, "notes_on_the_results": {"doubts": ["For the saddle along the step's foot, the program warned in r²SCAN+rVV10 that it couldn't confirm the electronic state as the lowest.", "The clean slab is magnetic in r²SCAN+rVV10 (up to 1.00 μB on an atom), but not in PBEsol and RPBE. That magnetism may be an error of the functional, which its values then carry."]}, "run_times": ["r²SCAN+rVV10 relaxation of a bulk metal in the DFT code (2 atoms): 12 s on 8 vCPUs (AMD EPYC).", "r²SCAN+rVV10 relaxation of a clean slab (108 atoms): 6,406 s on 16 vCPUs (AMD EPYC).", "PBEsol relaxation of a bulk metal in the DFT code (2 atoms): 8 s on 8 vCPUs (AMD EPYC).", "PBEsol relaxation of a clean slab, 2 runs (108 atoms): 129 to 625 s each on 16 vCPUs (AMD EPYC).", "search for sites and paths on the learned potential PET-MAD-S v1.6.0 (109 atoms): 409 s on 8 vCPUs (AMD EPYC).", "PBEsol single points that steer the search in the DFT code, 4 runs (109 atoms): 223 to 1,081 s each on 16 vCPUs (AMD EPYC, Intel Xeon, Intel Xeon 6975P-C).", "search for sites and paths on the learned potential PET-OMAD-S v1.0.0, corrected to the DFT points so far, 4 runs (109 atoms): 177 to 418 s each on 8 vCPUs (AMD EPYC).", "PBEsol points that settle a minimum, and its search for lower states, in the DFT code, 5 runs (109 atoms): 508 to 1,774 s each on 16 vCPUs (AMD EPYC, Intel Xeon).", "PBEsol points that settle a saddle, and its search for lower states, in the DFT code, 3 runs (109 atoms): 1,461 to 5,634 s each on 16 vCPUs (AMD EPYC, Intel Xeon).", "PBEsol single point of a clean slab, with the search for lower states, in the DFT code (108 atoms): 435 s on 16 vCPUs (AMD EPYC).", "PBEsol states of a free atom in the DFT code (1 atoms): 10 s on 8 vCPUs (AMD EPYC).", "PBEsol single points for the adatom's vibrations in the DFT code, 6 runs (109 atoms): 316 to 1,049 s each on 16 vCPUs (AMD EPYC, Intel Xeon).", "r²SCAN+rVV10 single point of a clean slab, with the search for lower states, in the DFT code (108 atoms): 4,851 s on 16 vCPUs (AMD EPYC).", "r²SCAN+rVV10 states of a free atom in the DFT code (1 atoms): 21 s on 8 vCPUs (AMD EPYC).", "r²SCAN+rVV10 points that settle a minimum, and its search for lower states, in the DFT code, 3 runs (109 atoms): 6,069 to 8,979 s each on 32 vCPUs (Intel Xeon).", "r²SCAN+rVV10 points that settle a saddle, and its search for lower states, in the DFT code, 3 runs (109 atoms): 2,719 to 6,028 s each on 32 vCPUs (AMD EPYC, Intel Xeon).", "RPBE relaxation of a bulk metal in the DFT code (2 atoms): 8 s on 8 vCPUs (AMD EPYC).", "RPBE relaxation of a clean slab, 2 runs (108 atoms): 229 to 538 s each on 16 vCPUs (AMD EPYC).", "RPBE single point of a clean slab, with the search for lower states, in the DFT code (108 atoms): 675 s on 16 vCPUs (AMD EPYC).", "RPBE states of a free atom in the DFT code (1 atoms): 9 s on 8 vCPUs (AMD EPYC).", "RPBE points that settle a minimum, and its search for lower states, in the DFT code, 3 runs (109 atoms): 758 to 1,823 s each on 16 vCPUs (AMD EPYC, Intel Xeon).", "RPBE points that settle a saddle, and its search for lower states, in the DFT code, 3 runs (109 atoms): 656 to 761 s each on 16 vCPUs (AMD EPYC, Intel Xeon)."]}